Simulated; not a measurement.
{"formula": "C8H3ClN4S4", "space_group": "P2_1/c", "property": "orbital make-up of the electronic states", "method": {"name": "r²SCAN+rVV10, with Löwdin's projections of the states", "program": "our DFT code", "known_error": "In our tests on 61 crystals, our DFT code and VASP agreed within 0.05 eV on a centre and 1 point on a share nine times in ten, but another choice of orbitals often changes a share by 10 to 60% of itself, and typically moves a centre by 0.1 eV, or by 0.3 for an early metal's d and 0.7 for a metal's p."}, "notes": ["Our DFT code projects the states on free atoms' orbitals, made orthogonal by Löwdin's method, and our own script averages over energy, so counts and shares are approximate.", "A shell's centre is the mean energy of the middle 80% of its filled states, over all its element's atoms, and its marks are the means around their 10% and 90% points. Its count includes its share of the bonds, so a formally empty shell has one too.", "Energies are from the valence-band top, and states are counted down to −12 eV. A shell may have gaps between its marks, so its centre is a mean and needn't be a level. Weight in a distant band can pull a mark far out, and the centre too.", "The shares of the highest filled and the lowest empty state are means over any states that are degenerate with them. Those within 0.3 eV can differ, since a flatter band nearby can outweigh that state.", "The rest of the states lies in shells that aren't named, such as most elements' outer s, or in no orbital, as between the atoms."], "caution": "Some of these results are doubtful; see the notes after them.", "structure": {"cell": {"a": 7.314, "b": 22.441, "c": 7.008, "beta": 107.06}, "sites": [["C", "4e", 0.0247, 0.1228, 0.2373], ["C", "4e", 0.0972, 0.587, 0.4009], ["C", "4e", 0.2405, 0.2086, 0.4122], ["C", "4e", 0.2665, 0.1654, 0.5501], ["C", "4e", 0.3049, -0.0012, 0.0872], ["C", "4e", 0.326, 0.5458, 0.7225], ["C", "4e", 0.3943, 0.0564, 0.1311], ["C", "4e", 0.4511, 0.658, 0.2869], ["H", "4e", 0.3111, 0.2516, 0.4349], ["H", "4e", 0.3606, 0.1683, 0.7015], ["H", "4e", 0.4121, 0.542, 0.8774], ["N", "4e", 0.3589, 0.0962, -0.0166], ["N", "4e", 0.4111, 0.6186, 0.1389], ["N", "4e", 0.4388, 0.15, 0.0264], ["N", "4e", 0.4909, 0.5654, 0.1807], ["S", "4e", 0.0822, 0.1947, 0.18], ["S", "4e", 0.1399, 0.0999, 0.4812], ["S", "4e", 0.1546, 0.5146, 0.3466], ["S", "4e", 0.2043, 0.6103, 0.6468], ["Cl", "4e", 0.3537, 0.7275, 0.2293]], "relaxed_in": "r²SCAN+rVV10", "starting_structure": "a measured one from the Crystallography Open Database"}, "values": {"filled_shells": {"C 2p": {"electrons_per_atom": 2.4, "centre_eV": -6.61, "lower_mark_eV": -10.4, "upper_mark_eV": -2.7}, "H 1s": {"electrons_per_atom": 0.6, "centre_eV": -8.15, "lower_mark_eV": -11.1, "upper_mark_eV": -5.6}, "N 2p": {"electrons_per_atom": 3.1, "centre_eV": -5.62, "lower_mark_eV": -10.5, "upper_mark_eV": -2.0}, "S 3p": {"electrons_per_atom": 3.7, "centre_eV": -5.19, "lower_mark_eV": -9.1, "upper_mark_eV": -2.1}, "Cl 3p": {"electrons_per_atom": 5.0, "centre_eV": -5.15, "lower_mark_eV": -8.8, "upper_mark_eV": -3.5}}, "shares_within_0.3_eV_of_the_valence_band_top_percent": {"S 3p": 53, "C 2p": 33, "N 2p": 11, "Cl 3p": 1, "the rest": 3}, "shares_within_0.3_eV_of_the_conduction_band_bottom_percent": {"N 2p": 81, "C 2p": 8, "S 3p": 7, "the rest": 3}, "shares_of_the_highest_filled_state_percent": {"S 3p": 54, "C 2p": 34, "N 2p": 8, "Cl 3p": 1, "the rest": 2}, "shares_of_the_lowest_empty_state_percent": {"N 2p": 82, "C 2p": 11, "S 3p": 4, "the rest": 4}}, "ground_state": {"method": "r²SCAN+rVV10", "program": "our DFT code", "energy_above_hull_meV_per_atom": 458, "magnetic_order": "none"}, "notes_on_the_results": {"notes": ["What a shell has below the lowest energy that is counted, as in the 2s bands of N, O and F, is left out, so its count can be short. That limit may run through a band here, so the marks and centres of C 2p, H 1s and N 2p may depend on it.", "The remaining notes are on the crystal's structure and ground state.", "Its volume ends 8% smaller and its cell's c ends 7% shorter than in the measured structure from which it began. The calculation leaves out thermal and zero-point expansion.", "In r²SCAN+rVV10, a gap as narrow as this crystal's is often half the real one, or less."]}, "run_times": {"this_property": ["Our DFT code, r²SCAN+rVV10 single point with density of states (80 atoms, 75 k-points, 216-point k-mesh for the density of states): 10 min on 16 vCPUs (Intel Xeon)."]}}